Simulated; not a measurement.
{"series": "The ions of CrOBrₙ, in the gas", "what_changes": "the number of Br ligands, n", "about": "These values are gathered from the members' own records, and the series may have further members that aren't given here. A pair of members is compared in the methods that have both. The methods disagree on it if two put it in opposite orders, each by more than any stated margin, and it's otherwise too close to tell if one is within that margin. Signs are counted likewise. A percentage is null where the mean size is within the margin. Agreement between methods doesn't show that they're right.", "quantities": [{"quantity": "the vertical ionisation energy, in eV", "methods_and_checks": ["Single points in PySCF, in a triple-zeta basis with diffuse functions (quadruple zeta for CCSD(T)), on ωB97X-D3(BJ) structures, with a shared spin–orbit shift and, unless the value is vertical, zero-point energy. A member may never have been made. The check that follows covers only the members that are marked as within it. On 24 measured vertical ionisation energies of transition metals' compounds (d⁰ and d¹⁰ halides and oxides, metallocenes and two carbonyls), ωB97M-V is off by a mean of 0.22 eV (2.3%), which passes the limit of 5% that was set beforehand, as do its trends."], "members": [{"member": "CrO", "note": "In the reference determinant of CCSD(T), CrO⁺ at the neutral's structure is a mixture of spins (⟨S²⟩ is 4.36, against 3.75 for a pure quartet), which makes CCSD(T) and B2GP-PLYP-D3(BJ) less sure. In the reference determinant of B2GP-PLYP-D3(BJ), CrO is a mixture of spins (⟨S²⟩ is 6.56, against 6.00 for a pure quintet), which makes B2GP-PLYP-D3(BJ) less sure.", "ωB97M-V": 8.04, "PBE0-D3(BJ)": 8.24, "r²SCAN-D4": 8.43, "B2GP-PLYP-D3(BJ)": 8.27, "CCSD(T)": 8.14}, {"member": "CrOBr", "note": "In ωB97M-V, CrOBr⁺ at the neutral's structure is a mixture of spins (⟨S²⟩ is 2.23, against 2.00 for a pure triplet), and no energy is corrected for that. In the reference determinant of B2GP-PLYP-D3(BJ), CrOBr is a mixture of spins (⟨S²⟩ is 4.23, against 3.75 for a pure quartet), which makes B2GP-PLYP-D3(BJ) less sure.", "ωB97M-V": 9.42, "PBE0-D3(BJ)": 9.31, "r²SCAN-D4": 9.13, "B2GP-PLYP-D3(BJ)": 9.66, "CCSD(T)": 9.28}, {"member": "CrOBr2", "note": "In ωB97M-V, CrOBr2⁺ at the neutral's structure is a mixture of spins (⟨S²⟩ is 1.39, against 0.75 for a pure doublet), and no energy is corrected for that. In the reference determinant of CCSD(T), CrOBr2 is a mixture of spins (⟨S²⟩ is 2.16, against 2.00 for a pure triplet), which makes CCSD(T) and B2GP-PLYP-D3(BJ) less sure.", "ωB97M-V": 10.41, "PBE0-D3(BJ)": 10.13, "r²SCAN-D4": 9.69, "B2GP-PLYP-D3(BJ)": 10.69, "CCSD(T)": 10.23}, {"member": "CrOBr3", "note": "ωB97M-V is 0.86 eV from CCSD(T) for this value, so the main value is unsure. CCSD(T) is unsure, since its triples move it by 1.10 eV for this value. Its own record has more doubts.", "ωB97M-V": 10.14, "PBE0-D3(BJ)": 9.81, "r²SCAN-D4": 9.25, "B2GP-PLYP-D3(BJ)": 6.82, "CCSD(T)": 9.27}], "agreement": {"margin": 0.05, "all methods": {"on_each_member's_sign": {"agree": 4, "disagree": 0}, "on_each_pair's_order": {"agree": 4, "disagree": 2}}, "PBE0-D3(BJ) against ωB97M-V": {"on_each_member's_sign": {"agree": 4, "disagree": 0}, "on_each_pair's_order": {"agree": 6, "disagree": 0}, "mean_difference": -0.13, "mean_absolute_difference_as_percent_of_the_mean_size": 2.4, "mean_absolute_difference_in_changes_between_members_as_percent_of_their_mean_size": 22.5}, "r²SCAN-D4 against ωB97M-V": {"on_each_member's_sign": {"agree": 4, "disagree": 0}, "on_each_pair's_order": {"agree": 6, "disagree": 0}, "mean_difference": -0.377, "mean_absolute_difference_as_percent_of_the_mean_size": 6.0, "mean_absolute_difference_in_changes_between_members_as_percent_of_their_mean_size": 54.5}, "B2GP-PLYP-D3(BJ) against ωB97M-V": {"on_each_member's_sign": {"agree": 4, "disagree": 0}, "on_each_pair's_order": {"agree": 4, "disagree": 2}, "mean_difference": -0.643, "mean_absolute_difference_as_percent_of_the_mean_size": 10.7, "mean_absolute_difference_in_changes_between_members_as_percent_of_their_mean_size": 138.1}, "CCSD(T) against ωB97M-V": {"on_each_member's_sign": {"agree": 4, "disagree": 0}, "on_each_pair's_order": {"agree": 5, "disagree": 0, "too_close_to_tell": 1}, "mean_difference": -0.272, "mean_absolute_difference_as_percent_of_the_mean_size": 3.4, "mean_absolute_difference_in_changes_between_members_as_percent_of_their_mean_size": 37.7}}}, {"quantity": "the adiabatic ionisation energy, in eV", "methods_and_checks": ["Single points in PySCF, in a triple-zeta basis with diffuse functions (quadruple zeta for CCSD(T)), on ωB97X-D3(BJ) structures, with a shared spin–orbit shift and, unless the value is vertical, zero-point energy. A member may never have been made. Each ion has the lowest form that any start reached. Other isomers weren't searched for, and may lie lower. The check that follows covers only the members that are marked as within it. On 23 measured adiabatic ionisation energies of transition metals' compounds (small oxides, carbonyls, Cp compounds and three monofluorides), ωB97M-V is off by a mean of 0.22 eV (2.9%), which passes the limit of 5% that was set beforehand, as do its trends."], "members": [{"member": "CrO", "note": "It's within the check. In the reference determinant of B2GP-PLYP-D3(BJ), CrO is a mixture of spins (⟨S²⟩ is 6.56, against 6.00 for a pure quintet), which makes B2GP-PLYP-D3(BJ) less sure. In the reference determinant of CCSD(T), CrO⁺ is a mixture of spins (⟨S²⟩ is 4.21, against 3.75 for a pure quartet), which makes CCSD(T) and B2GP-PLYP-D3(BJ) less sure.", "ωB97M-V": 8.01, "PBE0-D3(BJ)": 8.23, "r²SCAN-D4": 8.42, "B2GP-PLYP-D3(BJ)": 8.23, "CCSD(T)": 8.12}, {"member": "CrOBr", "note": "The methods disagree on the spin of CrOBr⁺: the singlet is lower in B2GP-PLYP-D3(BJ), by up to 0.43 eV. The relaxed CrOBr⁺ is taken as the triplet in every method. In the reference determinant of B2GP-PLYP-D3(BJ), CrOBr is a mixture of spins (⟨S²⟩ is 4.23, against 3.75 for a pure quartet), which makes B2GP-PLYP-D3(BJ) less sure. Its own record has more doubts.", "ωB97M-V": 9.19, "PBE0-D3(BJ)": 9.14, "r²SCAN-D4": 9.01, "B2GP-PLYP-D3(BJ)": 8.92, "CCSD(T)": 9.03}, {"member": "CrOBr2", "note": "In the reference determinant of CCSD(T), CrOBr2 is a mixture of spins (⟨S²⟩ is 2.16, against 2.00 for a pure triplet), which makes CCSD(T) and B2GP-PLYP-D3(BJ) less sure. In ωB97M-V, CrOBr2⁺ is a mixture of spins (⟨S²⟩ is 0.98, against 0.75 for a pure doublet), and no energy is corrected for that.", "ωB97M-V": 10.35, "PBE0-D3(BJ)": 10.13, "r²SCAN-D4": 9.63, "B2GP-PLYP-D3(BJ)": 10.58, "CCSD(T)": 10.11}, {"member": "CrOBr3", "note": "ωB97M-V is 0.70 eV from CCSD(T) for this value, so the main value is unsure. CCSD(T) is unsure, since its triples move it by 0.91 eV for this value. Its own record has more doubts.", "ωB97M-V": 9.88, "PBE0-D3(BJ)": 9.6, "r²SCAN-D4": 9.13, "B2GP-PLYP-D3(BJ)": 6.8, "CCSD(T)": 9.17}], "agreement": {"margin": 0.05, "all methods": {"on_each_member's_sign": {"agree": 4, "disagree": 0}, "on_each_pair's_order": {"agree": 4, "disagree": 2}}, "PBE0-D3(BJ) against ωB97M-V": {"on_each_member's_sign": {"agree": 4, "disagree": 0}, "on_each_pair's_order": {"agree": 6, "disagree": 0}, "mean_difference": -0.0825, "mean_absolute_difference_as_percent_of_the_mean_size": 2.1, "mean_absolute_difference_in_changes_between_members_as_percent_of_their_mean_size": 21.7}, "r²SCAN-D4 against ωB97M-V": {"on_each_member's_sign": {"agree": 4, "disagree": 0}, "on_each_pair's_order": {"agree": 6, "disagree": 0}, "mean_difference": -0.31, "mean_absolute_difference_as_percent_of_the_mean_size": 5.5, "mean_absolute_difference_in_changes_between_members_as_percent_of_their_mean_size": 52.1}, "B2GP-PLYP-D3(BJ) against ωB97M-V": {"on_each_member's_sign": {"agree": 4, "disagree": 0}, "on_each_pair's_order": {"agree": 4, "disagree": 2}, "mean_difference": -0.725, "mean_absolute_difference_as_percent_of_the_mean_size": 10.2, "mean_absolute_difference_in_changes_between_members_as_percent_of_their_mean_size": 135.1}, "CCSD(T) against ωB97M-V": {"on_each_member's_sign": {"agree": 4, "disagree": 0}, "on_each_pair's_order": {"agree": 6, "disagree": 0}, "mean_difference": -0.25, "mean_absolute_difference_as_percent_of_the_mean_size": 3.3, "mean_absolute_difference_in_changes_between_members_as_percent_of_their_mean_size": 32.9}}}, {"quantity": "the adiabatic electron affinity, in eV", "methods_and_checks": ["Single points in PySCF, in a triple-zeta basis with diffuse functions (quadruple zeta for CCSD(T)), on ωB97X-D3(BJ) structures, with a shared spin–orbit shift and, unless the value is vertical, zero-point energy. A member may never have been made. Each ion has the lowest form that any start reached. Other isomers weren't searched for, and may lie lower. The check that follows covers only the members that are marked as within it. On 36 measured adiabatic electron affinities of transition metals' compounds (mostly oxides and carbonyls, with only two halides), ωB97M-V is off by a mean of 0.20 eV (9.8%), which passes the limit of 12% that was set beforehand, as do its trends."], "members": [{"member": "CrO", "note": "It's within the check. The methods disagree on the spin of CrO⁻: the quartet is lower in ωB97M-V, by up to 0.02 eV. The relaxed CrO⁻ is taken as the sextet in every method. In the reference determinant of B2GP-PLYP-D3(BJ), CrO is a mixture of spins (⟨S²⟩ is 6.56, against 6.00 for a pure quintet), which makes B2GP-PLYP-D3(BJ) less sure.", "ωB97M-V": 1.17, "PBE0-D3(BJ)": 1.16, "r²SCAN-D4": 1.25, "B2GP-PLYP-D3(BJ)": 1.48, "CCSD(T)": 1.15}, {"member": "CrOBr", "note": "In the reference determinant of B2GP-PLYP-D3(BJ), CrOBr is a mixture of spins (⟨S²⟩ is 4.23, against 3.75 for a pure quartet), which makes B2GP-PLYP-D3(BJ) less sure.", "ωB97M-V": 2.04, "PBE0-D3(BJ)": 2.01, "r²SCAN-D4": 1.92, "B2GP-PLYP-D3(BJ)": 2.28, "CCSD(T)": 1.9}, {"member": "CrOBr2", "note": "In the reference determinant of CCSD(T), CrOBr2 is a mixture of spins (⟨S²⟩ is 2.16, against 2.00 for a pure triplet), which makes CCSD(T) and B2GP-PLYP-D3(BJ) less sure.", "ωB97M-V": 3.19, "PBE0-D3(BJ)": 3.01, "r²SCAN-D4": 2.69, "B2GP-PLYP-D3(BJ)": 2.88, "CCSD(T)": 2.89}, {"member": "CrOBr3", "note": "ωB97M-V is 0.44 eV from CCSD(T) for this value, so the main value is unsure. CCSD(T) is unsure, since its triples move it by 0.76 eV for this value. Its own record has more doubts.", "ωB97M-V": 4.66, "PBE0-D3(BJ)": 4.37, "r²SCAN-D4": 3.89, "B2GP-PLYP-D3(BJ)": 4.74, "CCSD(T)": 4.22}], "agreement": {"margin": 0.05, "all methods": {"on_each_member's_sign": {"agree": 4, "disagree": 0}, "on_each_pair's_order": {"agree": 6, "disagree": 0}}, "PBE0-D3(BJ) against ωB97M-V": {"on_each_member's_sign": {"agree": 4, "disagree": 0}, "on_each_pair's_order": {"agree": 6, "disagree": 0}, "mean_difference": -0.128, "mean_absolute_difference_as_percent_of_the_mean_size": 4.6, "mean_absolute_difference_in_changes_between_members_as_percent_of_their_mean_size": 8.5}, "r²SCAN-D4 against ωB97M-V": {"on_each_member's_sign": {"agree": 4, "disagree": 0}, "on_each_pair's_order": {"agree": 6, "disagree": 0}, "mean_difference": -0.328, "mean_absolute_difference_as_percent_of_the_mean_size": 13.3, "mean_absolute_difference_in_changes_between_members_as_percent_of_their_mean_size": 25.2}, "B2GP-PLYP-D3(BJ) against ωB97M-V": {"on_each_member's_sign": {"agree": 4, "disagree": 0}, "on_each_pair's_order": {"agree": 6, "disagree": 0}, "mean_difference": 0.08, "mean_absolute_difference_as_percent_of_the_mean_size": 8.5, "mean_absolute_difference_in_changes_between_members_as_percent_of_their_mean_size": 17.4}, "CCSD(T) against ωB97M-V": {"on_each_member's_sign": {"agree": 4, "disagree": 0}, "on_each_pair's_order": {"agree": 6, "disagree": 0}, "mean_difference": -0.225, "mean_absolute_difference_as_percent_of_the_mean_size": 8.1, "mean_absolute_difference_in_changes_between_members_as_percent_of_their_mean_size": 12.2}}}, {"quantity": "the peak of the total cross section for ionisation by electrons, in Å²", "methods_and_checks": ["The binary-encounter-Bethe (BEB) model, on PySCF's Hartree–Fock orbitals with its threshold moved to DFT's ionisation energy, or on G₀W₀'s levels from ωB97X-D3(BJ). Both have core potentials beyond Ne. On 1 measured peak cross section of a transition metal's compound, BEB on Hartree–Fock's levels is off by 0.30 Å² (2.0%), but that is too few to judge."], "members": [{"member": "CrO", "note": "In the reference determinant of B2GP-PLYP-D3(BJ), CrO is a mixture of spins (⟨S²⟩ is 6.56, against 6.00 for a pure quintet), which makes B2GP-PLYP-D3(BJ) less sure.", "BEB on Hartree–Fock's levels": 4.78, "BEB on G₀W₀'s levels": 6.2}, {"member": "CrOBr", "note": "In the reference determinant of B2GP-PLYP-D3(BJ), CrOBr is a mixture of spins (⟨S²⟩ is 4.23, against 3.75 for a pure quartet), which makes B2GP-PLYP-D3(BJ) less sure.", "BEB on Hartree–Fock's levels": 8.32, "BEB on G₀W₀'s levels": 9.18}, {"member": "CrOBr2", "note": "In the reference determinant of CCSD(T), CrOBr2 is a mixture of spins (⟨S²⟩ is 2.16, against 2.00 for a pure triplet), which makes CCSD(T) and B2GP-PLYP-D3(BJ) less sure.", "BEB on Hartree–Fock's levels": 11.5, "BEB on G₀W₀'s levels": 12.8}, {"member": "CrOBr3", "note": "In the reference determinant of B2GP-PLYP-D3(BJ), CrOBr3 is a mixture of spins (⟨S²⟩ is 1.39, against 0.75 for a pure doublet), which makes B2GP-PLYP-D3(BJ) less sure.", "BEB on Hartree–Fock's levels": 14.7, "BEB on G₀W₀'s levels": 16.9}], "agreement": {"BEB on G₀W₀'s levels against BEB on Hartree–Fock's levels": {"on_each_member's_sign": {"agree": 4, "disagree": 0}, "on_each_pair's_order": {"agree": 6, "disagree": 0}, "mean_difference": 1.44, "mean_absolute_difference_as_percent_of_the_mean_size": 14.7, "mean_absolute_difference_in_changes_between_members_as_percent_of_their_mean_size": 12.6}}}, {"quantity": "the mean static electronic polarisability, in Å³", "methods_and_checks": ["ωB97M-V without its VV10 term, in PySCF, with all electrons in x2c-TZVPPall and diffuse functions. The polarisability is the electronic part alone, from the dipole in small static fields. The check that follows covers only the members that are marked as within it. On 16 measured polarisabilities (of hydrides, halides, three metallocenes and OsO4), ωB97M-V is off by a mean of 0.31 Å³ (3.6%), which passes the limit of 6% that was set beforehand, as do its trends."], "members": [{"member": "CrO", "note": "In the reference determinant of B2GP-PLYP-D3(BJ), CrO is a mixture of spins (⟨S²⟩ is 6.56, against 6.00 for a pure quintet), which makes B2GP-PLYP-D3(BJ) less sure.", "ωB97M-V": 9.57}, {"member": "CrOBr", "note": "In the reference determinant of B2GP-PLYP-D3(BJ), CrOBr is a mixture of spins (⟨S²⟩ is 4.23, against 3.75 for a pure quartet), which makes B2GP-PLYP-D3(BJ) less sure.", "ωB97M-V": 8.76}, {"member": "CrOBr2", "note": "In the reference determinant of CCSD(T), CrOBr2 is a mixture of spins (⟨S²⟩ is 2.16, against 2.00 for a pure triplet), which makes CCSD(T) and B2GP-PLYP-D3(BJ) less sure.", "ωB97M-V": 11.9}, {"member": "CrOBr3", "note": "In the reference determinant of B2GP-PLYP-D3(BJ), CrOBr3 is a mixture of spins (⟨S²⟩ is 1.39, against 0.75 for a pure doublet), which makes B2GP-PLYP-D3(BJ) less sure.", "ωB97M-V": 16.1}]}]}